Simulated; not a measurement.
{"formula": "YZnIn6", "space_group": "P4/mmm", "property": "Bader charges", "method": {"name": "r²SCAN, with Bader's analysis of the density", "program": "our DFT code", "known_error": "In our tests on over 100 crystals, our DFT code's and VASP's mean charges of an element differed by 0.01 e in the median, and by about 0.3 e at most, in perchlorates, where our DFT code's match a calculation with all the electrons."}, "notes": ["A Bader charge is not an oxidation state: in a salt it's usually smaller, and in an alloy it also counts how the atoms share the space.", "Our own script averages the atoms' charges, and gives any maximum of the density on a bond between two like atoms of a non-metal or metalloid to those atoms.", "Electrons between the atoms, as in an electride, count as an atom's unless the density has a maximum there."], "structure": {"cell": {"a": 6.672, "c": 4.336}, "sites": [["Y", "1a", 0, 0, 0], ["Zn", "1c", 0.5, 0.5, 0], ["In", "2f", 0, 0.5, 0], ["In", "4k", 0.2639, 0.2639, 0.5]], "relaxed_in": "r²SCAN", "starting_structure": "a calculated one from the Alexandria database"}, "values": {"mean_charges_e": {"Y": 1.48, "Zn": -0.05, "In": -0.24}, "mean_basin_volumes_Å3": {"Y": 17.9, "Zn": 19.2, "In": 26.0}}, "ground_state": {"method": "r²SCAN", "program": "our DFT code", "energy_above_hull_meV_per_atom": 92, "magnetic_order": "none"}, "run_times": {"this_property": ["Our DFT code, r²SCAN single point with Bader charges (8 atoms, 448 k-points): 25 s on 4 vCPUs (Intel Xeon)."]}}